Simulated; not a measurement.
{"formula": "GeSeS", "space_group": "Pmm2", "property": "effective masses", "method": {"name": "r²SCAN+rVV10 without spin–orbit coupling or phonons, as the bare bands' conductivity masses, averaged over each edge's carriers at 300 K", "program": "The DFT code and BoltzTraP2 26.3.1"}, "notes": ["The layers lie in the ab plane.", "A carrier's mass is the harmonic mean over directions.", "The distance to the next band is the least at one k-point, among the states within 0.1 eV of the edge.", "Values are capped at 50 mₑ. A heavier mass is only rough, and the interpolation's noise can make it far too light.", "Coordinates of k are in the reciprocal axes of the conventional cell."], "caution": "Some of these results are doubtful; see the notes after them.", "values": {"electron_mass_mₑ": 0.29, "electron_masses_by_direction_mₑ": {"along a": 0.2, "along c": 0.33, "along b": 0.43}, "electron_mass_within_layers_mₑ": 0.27, "electron_density_of_states_mass_mₑ": 0.3, "effective_density_of_conduction_states_at_300_K_per_cm3": 4.1e+18, "conduction_bottom_at": "zone-boundary point k = (0, 0.5, 0.5)", "distance_to_the_next_conduction_band_eV": 1.0, "hole_mass_mₑ": 0.72, "hole_masses_by_direction_mₑ": {"along a": 0.28, "along b": 1.6, "along c": "over 50"}, "hole_mass_within_layers_mₑ": 0.48, "hole_density_of_states_mass_mₑ": 2.4, "effective_density_of_valence_states_at_300_K_per_cm3": 9.1e+19, "valence_top_at": "zone-boundary point k = (0, 0.5, 0.5)", "distance_to_the_next_valence_band_eV": 1.77}, "structure": {"cell": {"a": 3.516, "b": 3.622, "c": 5.722}, "sites": [["Ge", "1a", 0, 0, 0], ["Se", "1b", 0, 0.5, 0.265], ["S", "1c", 0.5, 0, 0.7538]], "relaxed_in": "r²SCAN+rVV10", "starting_structure": "a calculated one from the Alexandria database"}, "ground_state": {"method": "r²SCAN+rVV10", "program": "dft", "energy_above_hull_meV_per_atom": 50, "magnetic_order": "none"}, "notes_on_the_results": {"notes": ["Holes, whose edge lies at the zone-boundary point k = (0, 0.5, 0.5): 0.28 mₑ along a, 1.60 along b and 210 along c, with a harmonic mean of 0.72. Within the layers the mass runs from 0.28 mₑ along a to 1.60 along b, with a harmonic mean of 0.48. Their density-of-states mass, with all bands and valleys, is 2.36 mₑ. At the edge's own wavevector, the next band lies 1.85 eV lower. Among the states within 0.1 eV of the edge, that vertical distance falls to about 1.77 eV.", "The gap of these bands, 0.27 eV, is well under HSE06's with spin–orbit coupling, 0.92, so a light band's mass is probably too light.", "The remaining notes are on the crystal's structure and ground state.", "The crystal's relaxation began in space group P1 with 3 atoms in the primitive cell, and ended within 0.03 Å of the higher symmetry of space group Pmm2.", "In r²SCAN+rVV10, a gap as narrow as this crystal's is often half the real one, or less."], "on_the_method": {"known_error": "These bands' gap is far from HSE06's, which our tests don't cover, and a light band's mass can then be off by a factor of two or more."}}, "run_times": {"this_property": ["r²SCAN+rVV10 single point with band energies, 5 runs (3 atoms, 294 k-points): from 13 s to 17 s (both of those: bands at 320 k-points) on 4 vCPUs (AMD EPYC), summing to 80 s.", "BoltzTraP2, band interpolation and Boltzmann transport (3 atoms, 2 bands, 694 irreducible k-points): 11 s on 4 vCPUs (AMD EPYC).", "Together these used 6.1 vCPU-minutes."]}}